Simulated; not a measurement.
{"formula": "BaBiO(AsO4)", "space_group": "C2/m", "property": "relaxed structure and formation energy", "method": {"name": "r²SCAN", "program": "dft", "known_error": "On oxides and halides in our tests, it missed measured formation enthalpies by 0.07 eV per atom and volumes by 1% on average. Its competing phases and elements may have used any of our builds. Put on one zero, their energies agreed within 0.13 meV per atom in nine of ten, but about one magnetic run in fifty ended in another state."}, "notes": ["A learned potential took the relaxation's first steps, and DFT finished it. No distortion of lower symmetry was looked for, except any that an order of spins or orbitals brings, so the crystal may be unstable against one.", "The values with spin–orbit coupling rest on a further run, with no atom moved. All the others leave it out. In our tests on four compounds of Pb, formation energies lay 0.12 eV per atom below measured enthalpies on average without the coupling, and 0.03 below with it.", "The hull is built from a list of measured and predicted phases of these elements, in the same method. Most of those were relaxed by a learned potential and then loosely by DFT, which in a few left the potential's cell as it was.", "Without spin–orbit coupling, which lowers free atoms of Tl, Pb, Bi and Po, the cohesive energy is too high.", "A label such as O1 counts that element's sites, in the structure's order.", "With spin–orbit coupling a gap in r²SCAN is usually too narrow, so it needn't be nearer the real one than the gap without."], "caution": "Some of these results are doubtful; see the notes after them.", "values": {"formation_energy_eV_per_atom": -1.973, "energy_above_hull_meV_per_atom": 30, "cohesive_energy_eV_per_atom": 4.65, "band_gap_eV": 3.5, "gap_is_direct": false, "least_direct_gap_eV": 3.65, "density_g_per_cm3": 6.54, "volume_Å3_per_atom": 15.9, "magnetic_order": "none", "formation_energy_with_spin_orbit_eV_per_atom": -1.918, "band_gap_with_spin_orbit_eV": 3.27, "least_direct_gap_with_spin_orbit_eV": 3.44, "dimensions_of_bonding": 3, "is_polar": false, "nearest_neighbours_Å": {"As–O": 1.67, "Bi–O": 2.13, "Ba–O": 2.65}, "neighbours": {"Ba": "10 O (9 at 2.65 to 3.02 and 1 at 3.62 Å) [2 more O at 4.14 to 4.17 Å]", "Bi": "5 O (2 at 2.13, 2 at 2.47 and 1 at 2.55 Å, the nearest two 74° apart) [2 more O at 3.05 Å]", "As": "4 O (1 at 1.67 and 3 at 1.71 Å) [AsO₄ tetrahedron, angles 105 to 114°]", "O1": "2 Bi at 2.13 Å (106° apart) and 2 Ba at 2.69 Å", "O2": "1 As at 1.67 Å and 1 Ba at 2.65 Å", "O3": "1 As at 1.71 Å, 1 Bi at 2.55 Å (As–O–Bi 179°) and 3 Ba (2 at 3.02 and 1 at 3.62 Å)", "O4": "1 As at 1.71 Å, 1 Bi at 2.47 Å and 2 Ba at 2.75 and 2.88 Å"}, "shortest_distances_of_other_pairs_Å": {"Bi–Bi": 3.41, "Ba–As": 3.48, "Ba–Bi": 3.81}, "lowest_mixture_of_other_formulas": [{"formula": "Ba3(AsO4)2", "space_group": "R-3m", "share_of_atoms": 0.494, "formation_energy_eV_per_atom": -2.524, "structure_is_from": "the Materials Project"}, {"formula": "BaBi6O4(AsO4)4", "space_group": "P-1", "share_of_atoms": 0.342, "formation_energy_eV_per_atom": -1.575, "structure_is_by_analogy": true}, {"formula": "Bi24O33(AsO4)2", "space_group": "P222", "share_of_atoms": 0.164, "formation_energy_eV_per_atom": -1.328, "structure_is_by_analogy": true}], "energy_above_that_mixture_meV_per_atom": 30}, "structure": {"cell": {"a": 13.568, "b": 5.627, "c": 7.219, "beta": 112.6}, "sites": [["Ba", "4i", 0.176, 0, 0.147], ["Bi", "4i", 0.4878, 0, 0.7561], ["As", "4i", 0.1565, 0, 0.6517], ["O", "4g", 0, 0.2715, 0], ["O", "4i", 0.0814, 0, 0.4063], ["O", "4i", 0.2891, 0, 0.69], ["O", "8j", 0.1394, 0.2451, 0.7758]], "relaxed_in": "r²SCAN", "before_relaxation": {"source": "a calculated one from the Open Quantum Materials Database", "space_group": "C2/m", "cell": {"a": 13.563, "b": 5.581, "c": 7.117, "beta": 113.44}, "sites": [["Ba", "4i", 0.1766, 0, 0.1534], ["Bi", "4i", 0.4866, 0, 0.7489], ["As", "4i", 0.1531, 0, 0.6462], ["O", "4g", 0, 0.2696, 0], ["O", "4i", 0.0705, 0, 0.3937], ["O", "4i", 0.2855, 0, 0.6683], ["O", "8j", 0.1405, 0.2504, 0.7783]]}}, "notes_on_the_results": {"notes": ["In a separate calculation of its elastic constants at 0 K, a strain lowered the structure's energy, so it came out mechanically unstable. These values are for it undistorted.", "Through its 10 O, Ba shares edges with 5 Ba, 5 Bi and 4 As, and corners with 2 Ba and 1 Bi. Through its 5 O, Bi shares edges with 5 Ba and 1 Bi, and corners with 1 Ba and 3 As. Through its 4 O, As shares edges with 4 Ba, and corners with 3 Bi.", "The formation energy is relative to bcc Ba, rhombohedral Bi, black As (not its usual form) and O₂ molecules.", "Another structure of this formula, one built by analogy with a form of CaBiAsO₅, in space group P-1, lies 29 meV per atom below the crystal. That structure has a formation energy of −2.002 eV per atom and 17.3 Å³ per atom, and is listed with 16 atoms in its primitive cell. On its own mesh of k-points, that structure's gap is 4.0 eV in r²SCAN.", "No moments survive from a start with parallel spins.", "The band gap is indirect, from a point near k = (0, 0.6, 0) to the zone-boundary point k = (1, 0, −0.5). The least direct gap lies at the zone-boundary point k = (1, 0, −0.5). Here k is in the reciprocal axes of the conventional cell.", "Without spin–orbit coupling, a wide gap in r²SCAN of an oxide of Bi is typically within about 10% of the measured edge of absorption."]}, "run_times": {"relaxation_and_ground_state": ["The learned potential PET-MAD, first guess at the structure, which DFT may not use (16 atoms): 19 s on 4 vCPUs (AMD EPYC).", "r²SCAN single point, 2 runs (16 atoms): 8 s (30 k-points) and 24 s (48 k-points, spin-polarised) on 4 vCPUs (AMD EPYC).", "r²SCAN single point (16 atoms, 200 k-points): 9 s on 16 vCPUs (AMD EPYC).", "r²SCAN relaxation (16 atoms, 48 k-points, 7 steps): 8 s on 16 vCPUs (AMD EPYC).", "r²SCAN single point with band energies, 2 runs (16 atoms, 48 k-points): 9 s (bands at 40 k-points) and 13 s (bands at 90 k-points) on 16 vCPUs (AMD EPYC).", "r²SCAN+SOC single point with band energies, 2 runs (16 atoms, 30 k-points): 13 s (bands at 12 k-points) and 23 s (with a search for the band edges over many further k-points) on 16 vCPUs (AMD EPYC).", "Together these used 23 vCPU-minutes."]}}